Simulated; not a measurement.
{"fragment": "Ru(MeCp)", "formula": "RuC6H7", "abbreviations": {"MeCp": "methylcyclopentadienyl, C6H7"}, "face": "Ru(0001)", "about": "Part of a network of reactions for the thermal atomic layer deposition of Ru on itself. The slab was cut from the crystal at rev-vdW-DF2's lattice (a = 2.711, c = 4.276 Å), and is 6.4 Å thick, with its lowest 50% of atoms held. In rev-vdW-DF2's tests of this slab with Cl, CO and an adatom, a finer k-mesh than the energies' moved an energy of adsorption by up to 0.01 eV (0.5%), a wider cell (where the site was the same) by 0.01 eV (0.6%), and more held layers by 0.07 eV (3.3%), where the percentages are of those energies' mean size.", "method": "Plane-wave PAW DFT. rev-vdW-DF2 made the structures and vibrations, from starts that learned potentials proposed, and r²SCAN+rVV10, optB88-vdW and RPBE are single points on those structures. optB88-vdW is close kin to rev-vdW-DF2, so their agreement shows little, and RPBE has no dispersion, so it binds large fragments too weakly. A star marks what is adsorbed. Each fragment is alone in its cell on a clean face, where a film that grows is crowded and rough. Energies are electronic, with no zero-point energy unless they say so. The slab is Ru64, with its lowest 32 atoms held, in a cell of 1.02 nm² by 25 Å, with a dipole correction. Its k-mesh is 2×2 shifted for structures and 3×3 shifted for energies, which are extrapolated from a Gaussian smearing of 0.2 eV. Each energy had a search for lower electronic states. rev-vdW-DF2's also tested for a magnet, and the other methods have spin only where it found one. Free molecules and solids were relaxed in rev-vdW-DF2 too, in cells and meshes of their own, and each method has one cutoff for them and the slab. Atoms count as bonded within 1.22 times the sum of their covalent radii plus 0.1 Å, and hollows of different stacking aren't told apart. Wavenumbers are with the slab held still, so by the reduced mass the stretch of a bond to one of its atoms is too low, by up to about half where that atom is much the lighter.", "search": "The learned potential PET-MAD relaxed 112 starts, which were made by docking it at random sites. It then tried 96 changes to the lowest. Another learned potential relaxed 144 more starts. DFT relaxed 3 of the proposed structures.", "known_errors": ["Against 9 binding energies of H, O and small molecules on Ru, Rh and Ir, derived from measurements, the mean absolute error was 0.33 eV (29% of the mean size) in rev-vdW-DF2, 0.49 (43%) in r²SCAN+rVV10, 0.33 (29%) in optB88-vdW and 0.29 (25%) in RPBE. In rev-vdW-DF2, all of them were too strong. RPBE's error is mostly that of NH₃ and two alkanes, which it binds too weakly or not at all. In rev-vdW-DF2, 7 differences between them of over 0.2 eV (0.61 on average) were 25% off, and 100% had the right sign. So rev-vdW-DF2 missed our pass mark (0.2 eV and 25%, with differences under 50% off and 85% right in sign). Trends between faces are barely tested. No measured case had a halogen, a precursor or a large ligand, or was on Mo or a compound.", "In all 26 whole reactions that were checked against tabulated enthalpies (of metal halides, carbonyls and RuO₄), all four methods put the way from the gaseous precursor to the film too far uphill, by a mean 1.6 to 1.9 eV a molecule (47% to 57% of the mean size). Their spread doesn't show this error, and how it's shared among the steps is unknown.", "A random 75 early fragments were searched again, about three times as hard and from another seed. In rev-vdW-DF2 that found a state over 0.1 eV lower (3% of a mean formation energy) in 6 of them, by at most 0.8 eV. The larger ones among them had had about 50 to 65 starts on PET-MAD, where later ones have 112."], "first_starts_that_became_something_else_on_PET-MAD": {"Ru(cyclo[C(CH3)CCHCHCH])* + H*": 1}, "formation_energy_eV": {"reaction": "Ru(solid) + 6 CH4(g) → Ru(MeCp)* + 8.5 H2(g)", "rev-vdW-DF2": 5.32, "r²SCAN+rVV10": 5.89, "optB88-vdW": 5.25, "RPBE": 6.84, "range": "1.59 eV, 27% of their mean size (0.64 eV without RPBE)", "signs": "agree"}, "in_rev-vdW-DF2": {"bonded": "Ru to 3 Ru", "bonds_to_the_slab_Å": {"Ru1–Ru(s)": [2.44, 2.45, 2.46]}, "own_bonds_Å": {"Ru1–C6": 2.3, "C2–C6": 1.49, "Ru1–C7": 2.27, "C6–C7": 1.44, "Ru1–C9": 2.27, "C7–C9": 1.43, "Ru1–C11": 2.26, "C9–C11": 1.43, "Ru1–C13": 2.27, "C6–C13": 1.43, "C11–C13": 1.43}, "bader_charge_e": 0.13, "bader_charges_e": {"Ru1": 0.23, "C2": 0.04, "C6": -0.07, "C7": -0.11, "C9": -0.1, "C11": -0.1, "C13": -0.11}, "work_function_eV": {"clean": 5.3, "with_it": 4.35}, "d_band_centre_of_the_bonded_atoms_when_clean_eV": -1.46, "largest_move_of_a_slab_atom_Å": 0.16, "wavenumbers_cm-1": "34 45 51 67 73 143 172 184 291 313 334 346 560 575 614 785 797 813 837 870 907 961 1011 1013 1031 1044 1219 1221 1323 1354 1367 1377 1426 1435 1460 2927 2985 3014 3136 3140 3149 3158", "structure_Å": "Ru1 0.00 0.00 1.80; C2 2.01 1.86 3.80; H3 1.71 2.80 3.33; H4 2.93 1.51 3.31; H5 2.26 2.08 4.86; C6 0.93 0.84 3.73; C7 1.11 -0.59 3.69; H8 2.06 -1.11 3.66; C9 -0.18 -1.21 3.72; H10 -0.38 -2.27 3.68; C11 -1.17 -0.17 3.73; H12 -2.24 -0.31 3.73; C13 -0.48 1.09 3.74; H14 -0.94 2.07 3.74; Ru(s) -1.46 -0.86 0.04; Ru(s) 1.50 -0.85 0.04; Ru(s) 0.03 1.71 0.05"}, "run_times": ["a search for a fragment's poses with the learned potential PET-MAD (78 atoms): 419 s on 16 vCPUs (Intel Xeon).", "relaxations with a learned potential, and not DFT (78 atoms): 19 s on one shared H100.", "rev-vdW-DF2 relaxation of a slab, 4 runs (64 to 78 atoms): 29 to 1,058 s each on 16 vCPUs (AMD EPYC, Intel Xeon).", "rev-vdW-DF2 single point on a slab, with a search for lower electronic states, 3 runs (64 to 78 atoms): 18 to 319 s each on 16 vCPUs (AMD EPYC).", "r²SCAN+rVV10 single point on a slab, with a search for lower electronic states, 2 runs (64 to 78 atoms): 115 to 653 s each on 16 vCPUs (AMD EPYC, Intel Xeon).", "optB88-vdW single point on a slab, with a search for lower electronic states, 2 runs (64 to 78 atoms): 35 to 103 s each on 16 vCPUs (AMD EPYC, Intel Xeon).", "RPBE single point on a slab, with a search for lower electronic states, 2 runs (64 to 78 atoms): 31 to 74 s each on 16 vCPUs (AMD EPYC).", "rev-vdW-DF2 force constants of an adsorbate by finite differences in the DFT code, 3 runs (78 atoms): 432 to 850 s each on 16 vCPUs (AMD EPYC, Intel Xeon)."]}